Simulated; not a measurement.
{"formula": "C18H16", "space_group": "C2/c", "property": "Bader charges", "method": {"name": "r²SCAN+rVV10, with Bader's analysis of the density", "program": "our DFT code", "known_error": "In our tests on over 100 crystals, our DFT code's and VASP's mean charges of an element differed by 0.01 e in the median, and by about 0.3 e at most, in perchlorates, where our DFT code's match a calculation with all the electrons."}, "notes": ["Sites are numbered by element in the order of the structure's list, and are given only where an element's atoms differ by 0.05 e or more.", "A Bader charge is not an oxidation state: in a salt it's usually smaller, and in an alloy it also counts how the atoms share the space.", "Our own script averages the atoms' charges, and gives any maximum of the density on a bond between two like atoms of a non-metal or metalloid to those atoms.", "The remaining notes are on the crystal's structure and ground state.", "In a crystal of molecules, the gap in r²SCAN+rVV10 was typically 35 to 45% narrower than by G₀W₀ in our tests."], "structure": {"cell": {"a": 13.423, "b": 5.242, "c": 16.443, "beta": 93.89}, "sites": [["C", "8f", 0.0719, 0.13, 0.1586], ["C", "8f", 0.11, 0.0386, 0.6033], ["C", "8f", 0.1277, 0.3245, 0.9077], ["C", "8f", 0.1292, 0.4595, 0.4713], ["C", "8f", 0.1311, 0.3241, 0.1941], ["C", "8f", 0.2093, 0.0137, 0.583], ["C", "8f", 0.2304, 0.348, 0.1756], ["C", "8f", 0.2313, 0.3206, 0.8792], ["C", "8f", 0.2336, 0.3462, 0.4749], ["H", "8f", -0.0052, 0.1102, 0.1739], ["H", "8f", 0.0623, 0.1861, 0.5766], ["H", "8f", 0.0726, 0.3151, 0.4547], ["H", "8f", 0.0719, 0.3585, 0.8571], ["H", "8f", 0.1003, 0.4571, 0.2363], ["H", "8f", 0.1093, 0.1405, 0.9343], ["H", "8f", 0.1122, 0.4668, 0.031], ["H", "8f", 0.2233, 0.0021, 0.7965]], "relaxed_in": "r²SCAN+rVV10", "starting_structure": "a measured one from the Crystallography Open Database"}, "values": {"mean_charges_e": {"C": -0.03, "H": 0.03}, "charges_of_unlike_sites_e": {"C1": -0.06, "C2": -0.04, "C3": 0.01, "C4": 0.0, "C5": -0.06, "C6": -0.03, "C7": -0.03, "C8": -0.04, "C9": -0.02, "H1": 0.04, "H2": 0.05, "H3": 0.02, "H4": 0.01, "H5": 0.04, "H6": 0.03, "H7": 0.04, "H8": 0.07}, "mean_basin_volumes_Å3": {"C": 10.2, "H": 6.4}}, "ground_state": {"method": "r²SCAN+rVV10", "program": "our DFT code", "energy_above_hull_meV_per_atom": 133, "magnetic_order": "none"}, "notes_on_the_results": {"notes": ["The remaining notes are on the crystal's structure and ground state.", "Its volume ends 7% smaller than in the measured structure from which it began. The calculation leaves out thermal and zero-point expansion."]}, "run_times": {"this_property": ["Our DFT code, r²SCAN+rVV10 single point with Bader charges (68 atoms, 80 k-points): 33 s on 16 vCPUs (Intel Xeon)."]}}